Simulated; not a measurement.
{"formula": "PbAcAg2F8", "space_group": "P-1", "property": "electric field gradients and quadrupole couplings", "method": {"name": "r²SCAN", "program": "dft", "known_error": "In our tests on 74 crystals, none a known magnet or with a U, 83 quadrupole couplings lay typically 10% from the measured ones, but small ones can be far off, and in four salts with nearly degenerate d orbitals Fe's Mössbauer splittings were mostly 1.6 to 3 times too large."}, "notes": ["The gradients are for atoms at rest. Vzz is the tensor's principal value of largest size. A site's number counts its element's sites in the structure's order.", "Spin–orbit coupling is left out, which can move the gradients at and beside Pb. In our tests it moved some heavy elements' by next to nothing, and Bi's in Bi₂Se₃ by over half.", "We haven't compared a gradient at Pb and Ac with measurement, so the known error doesn't cover it.", "The gradients are those of the magnetic state, whose order, uneven filling of the orbitals or slight distortion can give a site a gradient or an asymmetry that the structure's symmetry forbids. Where it makes a site's atoms differ, the largest is given.", "The remaining notes are on the crystal's structure and ground state.", "Without a U, r²SCAN can turn an insulating oxide or halide with moments into a metal.", "r²SCAN can give a metal moments that are too large, or that the real one lacks, and can choose the wrong order."], "caution": "Some of these results are doubtful; see the notes after them.", "structure": {"cell": {"a": 4.21, "b": 5.677, "c": 8.345, "alpha": 84.69, "beta": 89.88, "gamma": 84.81}, "sites": [["Ag", "2i", 0.4815, 0.4883, 0.2302], ["Pb", "1a", 0, 0, 0], ["Ac", "1b", 0, 0, 0.5], ["F", "2i", 0.0505, 0.749, 0.7645], ["F", "2i", 0.059, 0.747, 0.2734], ["F", "2i", 0.4614, 0.2541, 0.9798], ["F", "2i", 0.4655, 0.2444, 0.4645]], "relaxed_in": "r²SCAN", "starting_structure": "a calculated one from the Alexandria database"}, "values": {"sites": {"Ag": {"Vzz_1e21_V_per_m2": -5.06, "asymmetry": 0.88}, "Pb": {"Vzz_1e21_V_per_m2": 4.84, "asymmetry": 0.86}, "Ac": {"Vzz_1e21_V_per_m2": -8.82, "asymmetry": 0.71, "Vzz_axis": "at 43° to its shortest bond (to F)"}, "F1": {"Vzz_1e21_V_per_m2": 3.97, "asymmetry": 0.42}, "F2": {"Vzz_1e21_V_per_m2": 4.77, "asymmetry": 0.49}, "F3": {"Vzz_1e21_V_per_m2": 5.88, "asymmetry": 0.27}, "F4": {"Vzz_1e21_V_per_m2": 3.98, "asymmetry": 0.4}}}, "ground_state": {"method": "r²SCAN", "program": "dft", "energy_above_hull_meV_per_atom": 74, "magnetic_order": "ferromagnetic", "kind_of_order_is_decided_in_this_method": false}, "notes_on_the_results": {"notes": ["At Ag, Pb, F1, F2, F3 and F4, a coarser mesh of k-points may change the gradient by up to a quarter, or by 0.04 × 10²¹ V/m² where it is small.", "Where the asymmetry is near 1, Vzz's sign and axis say little.", "The remaining notes are on the crystal's structure and ground state.", "The magnetic order is undecided, since the lowest states are too close to rank with confidence.", "The ground state's Fermi level lies about 0.2 eV above a gap of about 0.4 eV, with 1 electron between them for every 12 atoms, and about 0.1 eV below a gap of about 3.6 eV, with 1 hole between them for every 12 atoms."]}, "run_times": {"this_property": ["r²SCAN single point with electric field gradients, 2 runs (12 atoms, spin-polarised): 1.8 min (480 k-points) and 2.1 min (990 k-points) on 16 vCPUs."]}}